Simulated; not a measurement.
{"formula": "U2(C2O4)F6·2H2O", "space_group": "C2/c", "property": "lattice thermal conductivity", "of": {"temperature_K": 600}, "method": {"name": "the phonons' Boltzmann equation with three-phonon, four-phonon and isotope scattering but none by spins, and wave-like tunnelling between branches, on forces from r²SCAN+U", "program": "The DFT code, phono3py 4.13 and FourPhonon 1.3, with our own scripts for the force constants", "known_error": "In our tests near 300 K, some in PBEsol, crystals that were too anharmonic for this method or had imaginary modes came out at 0.3 to 4 times the measured value."}, "notes": ["The forces are those of the antiferromagnetic state that was calculated, at 0 K. Heat that the spins carry is left out, and so is their scattering of phonons. That scattering would lower the lattice's part, above all where the spins are disordered. In our test at 300 K, MnF₂, MnO and MnTe, and NiO and Fe₂O₃ with a U, came out at 0.7 to 1.4 times their measured conductivities, but Cr₂O₃ at 3.4 times.", "Wavevectors q are in the reciprocal axes of the conventional cell.", "The vibrations are calculated without spin–orbit coupling, which can shift them with such heavy atoms.", "The remaining notes are on the crystal's structure and ground state.", "The ground state's moments on uranium are the spins alone, without the orbital moments that spin–orbit coupling brings. The real moments on uranium, and their order, may be quite different, or they may vanish.", "In our tests on UO₂, CeO₂ and CeF₃, the gap in r²SCAN+U was about 1 to 3 eV too narrow (against the measured gaps in Chen and Kaltsoyannis, J. Phys. Chem. C 126, 11426, 2022; Lukens et al., Chemical Science, 2023; and Itoh et al., Journal of Luminescence, 2009).", "With spin–orbit coupling a gap in r²SCAN+U is usually too narrow, so it needn't be nearer the real one than the gap without.", "r²SCAN+U can choose the wrong magnetic order, or give one to a crystal that really has none."], "caution": "Some of these results are doubtful; see the notes after them.", "values": {"conductivity_W_per_m_K": null}, "structure": {"cell": {"a": 17.409, "b": 6.053, "c": 8.625, "beta": 96.3}, "sites": [["U", "8f", 0.173, 0.1159, 0.1285], ["H", "8f", 0.0862, 0.4492, 0.6907], ["H", "8f", 0.1343, 0.4784, 0.3448], ["C", "8f", 0.0038, 0.114, 0.5401], ["O", "8f", 0.0522, 0.2419, 0.9826], ["O", "8f", 0.0666, 0.152, 0.6233], ["O", "8f", 0.1085, 0.4217, 0.2467], ["F", "8f", 0.1557, 0.0473, 0.39], ["F", "8f", 0.2023, 0.4079, 0.9805], ["F", "8f", 0.2327, 0.205, 0.7092]], "relaxed_in": "r²SCAN+U (U = 1 eV on uranium)", "starting_structure": "a measured one from the Crystallography Open Database"}, "ground_state": {"method": "r²SCAN+U", "program": "dft", "energy_above_hull_meV_per_atom": 4, "magnetic_order": "antiferromagnetic", "kind_of_order_is_decided_in_this_method": false}, "notes_on_the_results": {"notes": ["The conductivity isn't settled, since the calculation gives its phonons a mean width of 20.7% of their frequencies, counting none as over 100%, which is too wide for the method, whose limit is 8%. That width may be the method's error, since the crystal has stiff bonds, with phonons up to 3583 cm⁻¹, and where such bonds swing, as in a molecular ion, this method can overstate four-phonon scattering. Without four-phonon scattering, whose calculated rates are unsure once they are so high, the mean width would be 5.6%. The fitted force constants give no imaginary phonon.", "The solution itself came to 1.61 W/(m K), as a mean over directions. That and the figures below may be far off, and count as no values. In our tests, crystals that were too anharmonic mostly came out at 0.4 to 0.9 times their measured conductivities, but CuI at 4 times. The force constants were fitted to the forces in 70 randomly displaced supercells, with Born charges found by perturbation theory with PBEsol+U, on the crystal as relaxed in that, with a U of 4 eV on uranium.", "By direction, the solution came to 1.43 W/(m K) along a, 1.35 along b and 1.91 along c, and its principal values are 1.07, 1.35 and 2.41. The lowest lies 31° from a.", "The heat capacity is 2.98 MJ/(m³ K). In displacements as large as classical thermal motion's, the cubic forces are 22% of the harmonic ones. The strongest bonds set that figure, which says little of a loosely held atom. Over all the modes, most of which carry little heat, the phonons' widths are on average 20.7% of their frequencies, and would be 5.6% without four-phonon scattering. Four-phonon collisions make 28% of the scattering of those that carry the heat.", "Half of the heat is carried by phonons below 39 cm⁻¹, and nine tenths below 104, in a spectrum that reaches 3583 and whose widest gap runs from 1747 to 3516. Half is carried by free paths of over 11 nm, in modes that hold 0.40% of the heat capacity. Half is carried by phonons that are faster than 2.7 km/s, and half by those that live longer than 3.9 ps. These medians follow whichever modes still carry the heat, so more scattering can raise them. Those figures are of the mean over directions. In the worst one, half of the heat is carried by modes that hold 0.27% of the heat capacity, and the carriers' velocities have a median component that way of 1.6 km/s, and their lifetimes a median of 3.7 ps. In the best, those are 0.22%, 2.4 km/s and 3.9 ps.", "By frequency, 57% of the heat is carried below 40 cm⁻¹, and from there, in steps of 20 cm⁻¹, the shares are 22, 7, 4, 2, 1, 1, 1 and 1%, with 5% above 200. By branch, counted from the lowest at each wavevector, the first 6 carry 25, 29, 27, 3, 2 and 1%, and the other 114 together 13%.", "These are the 8 modes with the largest shares of the heat on this mesh of 150 wavevectors, each with its number of equivalent wavevectors, its frequency, speed and lifetime, and their joint share: branch 3 at q = (1/3, 0, 0), ×2, 34 cm⁻¹, 5.3 km/s, 8.9 ps, 5.7%; branch 1 at q = (0, 0, 1/5), ×2, 20 cm⁻¹, 3.5 km/s, 14 ps, 5.4%; branch 3 at q = (0, 0, 1/5), ×2, 39 cm⁻¹, 4.8 km/s, 6.3 ps, 4.3%; branch 1 at q = (1/3, 0, −1/5), ×2, 23 cm⁻¹, 3.7 km/s, 9.9 ps, 3.6%; branch 2 at q = (0, 0, 1/5), ×2, 23 cm⁻¹, 2.9 km/s, 14 ps, 3.4%; branch 2 at q = (1/3, 1/5, 0), ×4, 32 cm⁻¹, 3.1 km/s, 4.4 ps, 2.9%; branch 3 at q = (1/3, 1/5, 0), ×4, 48 cm⁻¹, 3.7 km/s, 2.9 ps, 2.7%; branch 3 at q = (1/3, 0, −1/5), ×2, 38 cm⁻¹, 4.4 km/s, 4.5 ps, 2.3%. The modes nearest Γ also stand for the longer waves that the mesh misses, so their shares, and those of the lowest frequencies, depend on the mesh. The four-phonon rates are sampled at random, so the lifetime and share of a mode that is scattered mostly that way can be far off.", "It would be 21% higher without four-phonon scattering, the same with one isotope of each element, and the same by relaxation times, which treat every collision as resisting the flow. Tunnelling between modes gives 58% of it, or 0.93 W/(m K), which is left out of the shares of the heat above. Our own correction for the longest sound waves, which phono3py's mesh samples poorly, gives 8% of the conductivity. In grains of 100 nm, whose walls scatter every phonon, it is 1.51 W/(m K), or 94% as much. That includes 0.93 W/(m K) of tunnelling, which was calculated again with the walls' scattering added to the modes' widths. Of the heat in those grains, tunnelling aside, half is carried below 40 cm⁻¹ and nine tenths below 120, and the lowest three branches carry 78%. With tunnelling, the conductivity within such a grain is 1.31 W/(m K) along a, 1.31 along b and 1.77 along c. Tunnelling isn't calculated again for the mean values without four-phonon scattering and with one isotope of each element, but is held at 0.93 W/(m K).", "By the fitted force constants, the lowest optical mode at Γ is 68 cm⁻¹, with 87% of its kinetic energy on U; and the lowest mode of the waves that double the cell, at the zone-boundary point q = (1, 0, 0), is 21 cm⁻¹, moving the atoms mostly along c, with 74% of its kinetic energy on U and 16% on F. Under 40 cm⁻¹ the fit can be off by tens of cm⁻¹, and can hide a weak instability. A mode can be low because its atoms are heavy, so these shares needn't show which atom is held most loosely.", "At 600 K its phonons are strongly damped. Heat then also shifts their frequencies, which is left out, and can change the value by a third or more. The widths and the four-phonon share may be too high, and the conductivity too low, since the crystal has stiff bonds, with phonons up to 3583 cm⁻¹, and where such bonds swing, as in a molecular ion, this method can overstate four-phonon scattering. Hydrogen's zero-point motion is large, and its effect on the force constants is left out. In our test, r²SCAN gave LiH 1.5 times its measured conductivity, and NaH 3 times a pressed pellet's.", "A separate calculation of its harmonic spectrum, by frozen waves, found no imaginary mode at its own wavevectors.", "The remaining notes are on the crystal's structure and ground state.", "The magnetic order is undecided, since the lowest states are too close to rank with confidence.", "The gap depends on the order: in r²SCAN+U and on the same k-points, another state, with a net moment of 1.0 μB per formula unit, has a gap that is 0.14 eV narrower."]}, "run_times": {"this_property": ["Drawing of randomly displaced supercells: 6 s on 4 vCPUs (AMD EPYC).", "r²SCAN+U single point, 72 runs (spin-polarised): from 5.3 min (120 atoms, 6 k-points) to 70 min (200 atoms, 9 k-points) on 16 vCPUs (Intel Xeon), summing to 21 h.", "r²SCAN+U single point, 2 runs (200 atoms, 2×2×2 k-mesh, spin-polarised): 12 to 16 min each on 32 vCPUs (Intel Xeon).", "PBEsol+U single point, 3 runs (40 atoms, spin-polarised): from 36 s (24 k-points) to 3.5 min (100 k-points) on 16 vCPUs (Intel Xeon), summing to 5.0 min.", "PBEsol+U search for the lowest filling of the orbitals (40 atoms, 6 k-points, spin-polarised, light settings): 3.8 min on 4 vCPUs (Intel Xeon).", "PBEsol+U relaxation (40 atoms, 24 k-points, spin-polarised, 10 steps): 6.2 min on 16 vCPUs (Intel Xeon).", "PBEsol+U single point with band energies, 2 runs (40 atoms, 100 k-points, spin-polarised): 2.8 min (bands at 56 k-points) and 3.0 min (bands at 43 k-points) on 16 vCPUs (Intel Xeon).", "PBEsol+U DFPT permittivity and Born charges with their ground state (40 atoms, 24 k-points, spin-polarised): 14 min on 16 vCPUs (Intel Xeon).", "phono3py and FourPhonon, phonon Boltzmann transport with three-phonon scattering and randomly sampled four-phonon processes, after a fit of force constants to given forces (40 atoms, 150 three-phonon q-points): 16 min on 16 vCPUs (AMD EPYC).", "Together these used 368 vCPU-hours."]}}